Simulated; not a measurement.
{"formula": "Rb3Pr2AcTe6", "space_group": "C2/m", "property": "band gap", "method": {"name": "HSE06, without phonons or spin–orbit coupling, but for the values that name the coupling", "program": "our DFT code", "known_error": "In our tests on six semiconductors with 4f electrons in the core, HSE06's gap was narrower than the measured one, mostly an edge of absorption, by 0.35 eV on average and by up to 0.6."}, "notes": ["HSE06's band edges were sought on its k-mesh, at points where the ground state's bands lie at or near their edges, and where its own levels pointed to a narrower gap. So a place that symmetry doesn't fix is usually taken from those bands, and is only rough.", "Real 4f levels can lie within the gap, and absorb light below it.", "Coordinates of k are in the reciprocal axes of the conventional cell.", "The remaining notes are on the crystal's structure and ground state.", "Pr is calculated as trivalent, with its 4f electrons held in the core, so their moment and levels are left out. Its PAW file is pslibrary's, regenerated with an added f projector that was set by agreement with VASP.", "The ground state's values with spin–orbit coupling are our DFT code's without it, plus the changes that VASP finds in r²SCAN, since our DFT code can't add it with our PAW files that hold 4f electrons in the core."], "caution": "The crystal's structure or ground state is in some doubt; see the notes after the results.", "structure": {"cell": {"a": 8.161, "b": 14.136, "c": 8.876, "beta": 107.86}, "sites": [["Rb", "2a", 0, 0, 0], ["Rb", "4g", 0, 0.3358, 0], ["Pr", "4h", 0, 0.167, 0.5], ["Ac", "2d", 0, 0.5, 0.5], ["Te", "4i", 0.2276, 0, 0.7113], ["Te", "8j", 0.2422, 0.3287, 0.7122]], "relaxed_in": "r²SCAN+rVV10", "starting_structure": "a calculated one from the Alexandria database"}, "values": {"band_gap_eV": 2.13, "gap_type": "indirect", "valence_top_at": "Γ", "conduction_bottom_at": "zone-boundary point k = (0, 1, 0)", "least_direct_gap_eV": 2.56, "least_direct_gap_at": "near k = (0.04, 0.89, −0.04)", "band_gap_with_spin_orbit_eV": 1.84, "least_direct_gap_with_spin_orbit_eV": 2.43}, "ground_state": {"method": "r²SCAN+rVV10", "program": "our DFT code", "energy_above_hull_meV_per_atom": 3, "band_gap_eV": 1.76, "band_gap_with_spin_orbit_eV": 1.48, "magnetic_order_without_4f_moments": "none"}, "notes_on_the_results": {"notes": ["The gap with spin–orbit coupling is HSE06's, less the 0.29 eV that the coupling takes from the gap in VASP's r²SCAN on this structure. That is only an estimate, and may be too wide, since VASP's band edges weren't searched for. The least direct gap with it is estimated in the same way. The coupling can't be added in our DFT code, since our PAW files with 4f electrons in the core are only scalar-relativistic.", "The remaining notes are on the crystal's structure and ground state.", "The ground state's band edges weren't searched for again with spin–orbit coupling, so its gap with that may be too wide."]}, "run_times": {"this_property": ["Our DFT code, HSE06 single point with band energies (12 atoms, 3×3×3 k-mesh, bands at 7 k-points): 6.3 min on 32 vCPUs (Intel Xeon)."]}}